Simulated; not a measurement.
{"formula": "Sc2Zr4Sn3C3", "space_group": "C2/c", "property": "Mössbauer parameters", "of": {"nucleus": "119Sn"}, "method": {"name": "r²SCAN", "program": "dft", "known_error": "In our tests its isomer shifts missed 27 measured ones by 0.12 mm/s on average, and its splittings were typically a quarter off, and too large for tin(II)."}, "notes": ["The parameters are for atoms at rest. Velocities are for the γ ray of 23.87 keV. The splitting has the sign of eQVzz, for the excited level's tabulated quadrupole moment Q of −132 mb (Stone, IAEA, INDC(NDS)-0833, 2021). A site's number counts its element's sites in the structure's order.", "The isomer shift is against CaSnO₃ or SnO₂, from the density at the nucleus by a straight line that is fitted to the measured shifts of 27 sites. How well it ranks similar crystals hasn't been tested.", "Spin–orbit coupling is left out, which can move the gradients at and beside Sn. In our tests it moved some heavy elements' by next to nothing, and Bi's in Bi₂Se₃ by over half."], "values": {"sites": {"Sn1": {"isomer_shift_mm_per_s": 2.14, "quadrupole_splitting_mm_per_s": 2.84, "Vzz_1e21_V_per_m2": -34.3, "asymmetry": 0.03, "Vzz_axis": "at 39° to its shortest bond (to Sc)"}, "Sn2": {"isomer_shift_mm_per_s": 2.13, "quadrupole_splitting_mm_per_s": 2.82, "Vzz_1e21_V_per_m2": -34.0, "asymmetry": 0.04, "Vzz_axis": "at 38° to its shortest bond (to Sc)"}}, "mean_isomer_shift_mm_per_s": 2.14}, "structure": {"cell": {"a": 10.128, "b": 5.848, "c": 15.065, "beta": 102.99}, "sites": [["Sc", "8f", 0.0535, 0.0818, 0.9159], ["Zr", "8f", 0.1111, 0.4135, 0.0833], ["Zr", "8f", 0.2238, 0.4182, 0.4167], ["Sn", "4e", 0, 0.5831, 0.25], ["Sn", "8f", 0.1668, 0.0833, 0.2506], ["C", "4c", 0.25, 0.25, 0], ["C", "8f", 0.0849, 0.2546, 0.5]], "relaxed_in": "r²SCAN", "starting_structure": "a calculated one from the Open Quantum Materials Database"}, "ground_state": {"method": "r²SCAN", "program": "dft", "energy_above_hull_meV_per_atom": 13, "magnetic_order": "none"}, "notes_on_the_results": {"notes": ["By Löwdin's projections, Sn1's valence shell holds 1.49 s and 2.90 p electrons, of which the p orbital along the axis of Vzz holds 1.27 electrons, and the two across it 0.81 each on average; Sn2's valence shell holds 1.49 s and 2.90 p electrons, of which the p orbital along the axis of Vzz holds 1.27 electrons, and the two across it 0.82 each on average. These counts move charge from anions to cations, so they compare only between sites with like neighbours, and to about 0.03 electron. In our tests such counts followed large changes of a gradient, but not always those of about 10%. In a few test crystals an s electron was worth about +3.6 mm/s of shift, and a p electron −0.4."]}, "run_times": {"this_property": ["r²SCAN single point with electric field gradients, 2 runs (24 atoms): 29 s (225 k-points) and 58 s (484 k-points) on 16 vCPUs (Intel Xeon).", "r²SCAN single point (24 atoms, 225 k-points): 48 s on 16 vCPUs (Intel Xeon).", "Together these used 36 vCPU-minutes."]}}